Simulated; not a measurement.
{"material": "amorphous Ta₀.₆Hf₀.₄O₂.₃ on 4H-SiC", "family": "amorphous insulators on GaN and silicon carbide", "design": {"channel": "4H-SiC", "host": "Ta", "guest": "Hf", "share": 0.4, "nitrogen": 0}, "what": "one cell of amorphous Ta₀.₆Hf₀.₄O₂.₃", "formula": "Hf12Ta18O69", "method": "Quenched from the melt with the learned potential PET-MAD, which also gave the vibrations, and relaxed with its cell in r²SCAN (our DFT code). The gap with vibrations is from one snapshot, so its difference from the gap at rest is noisy. A gap is at Γ. It passes over one filled level for every 20 anions, and up to as many empty ones that are spread over fewer than ten atoms. The optical permittivity is from r²SCAN in VASP.", "check_against_measurements": {"summary": "Barriers for holes were compared with 18 photoemission values from three groups, mostly of simple oxides on GaN. A change of insulator within one group's values was 0.63 eV off, against 1.03 eV for predicting no change, but among the metal oxides alone it was hardly better than predicting no change. Barriers for electrons failed the same check (1.6 eV off, no better than no change), and oxynitrides, the interface's own dipole and the other properties are unchecked.", "properties": {"barrier for holes": {"bar": "missed, with an error in a change of 0.63 eV, where 0.5 was allowed and predicting no change gives 1.03", "least_change_taken_as_resolved": "0.65 eV"}}, "failed": {"barrier for electrons": "an error in a change of 1.63 eV, against a bar of 0.50 and 1.60 for predicting no change"}}, "known_limit": "Against 12 measured cases on GaN and SiC, ten of this method's conduction edges were within about 0.8 eV, as often high as low. MgO's was about 3 eV too low, and that of an oxide of Al and Ti 1.5 eV too high. So a change in the barrier for electrons between insulators was no better than predicting none.", "caveats": ["By our own rule, a cell is partly crystallised if its cations' strongest Bragg peak is over half a perfect crystal's. Glassy ones have 0.15 to 0.4 of it, and some lie between.", "The hybrid's gaps of these glasses can miss those of real films by about 2 eV either way. Silica's is 9.9 eV against a measured 8.9 (Afanas'ev and Stesmans, 2000), and MgO's barriers on GaN are 2.3 eV for holes and 0.1 for electrons, against a measured 1.2 and 2.8 (Supardan and colleagues, 2019)."], "quench_ps": 14.1, "partly_crystallised": false, "density_g_cm3": 7.232, "optical_permittivity_zz": 3.94, "gap_ev": {"r2scan": 4.234, "hse06": 5.319, "dielectric_dependent_pbe0": 6.121, "dielectric_dependent_pbe0_with_vibrations": 5.712}, "cations": {"Hf": {"anions_around": 6.167, "median_bond_angstrom": 2.094}, "Ta": {"anions_around": 5.333, "median_bond_angstrom": 1.936}}, "largest_force_left_ev_angstrom": 0.059, "structure_from_learned_potential": {"lattice_angstrom": [[11.45, 0.0, 0.0], [0.0, 11.45, 0.0], [0.0, 0.0, 11.45]], "sites_fractional": [["Hf", 0.2388, 0.8465, 0.4992], ["O", 0.4932, 0.3333, 0.0886], ["O", 0.0712, 0.8431, 0.597], ["O", 0.1196, 0.6632, 0.1588], ["Hf", 0.3315, 0.4225, 0.0833], ["Ta", 0.5555, 0.865, 0.5387], ["Ta", 0.5676, 0.071, 0.792], ["Ta", 0.8459, 0.2057, 0.9453], ["O", 0.6562, 0.537, 0.9877], ["O", 0.6749, 0.6251, 0.3455], ["O", 0.8214, 0.5576, 0.832], ["Ta", 0.0039, 0.4276, 0.4476], ["O", 0.6898, 0.123, 0.687], ["O", 0.8104, 0.4772, 0.1748], ["O", 0.4058, 0.7902, 0.5581], ["Ta", 0.3422, 0.0197, 0.2361], ["Ta", 0.3773, 0.6181, 0.6376], ["O", 0.4617, 0.6418, 0.7697], ["Hf", 0.5912, 0.371, 0.9501], ["O", 0.6108, 0.3738, 0.3484], ["O", 0.1929, 0.199, 0.433], ["O", 0.7046, 0.5334, 0.619], ["O", 0.3388, 0.3188, 0.2426], ["O", 0.7634, 0.2182, 0.4315], ["O", 0.2949, 0.0079, 0.585], ["Hf", 0.5029, 0.2589, 0.2564], ["O", 0.9201, 0.1088, 0.5925], ["O", 0.1649, 0.4284, 0.376], ["Ta", 0.7448, 0.6579, 0.719], ["Hf", 0.054, 0.6754, 0.6673], ["Hf", 0.3566, 0.3239, 0.7434], ["O", 0.8299, 0.9626, 0.4543], ["O", 0.0665, 0.3297, 0.7935], ["O", 0.1953, 0.5195, 0.9855], ["Hf", 0.1597, 0.2698, 0.2733], ["Hf", 0.8483, 0.6138, 0.2923], ["O", 0.532, 0.9463, 0.6964], ["Ta", 0.2766, 0.8753, 0.961], ["O", 0.1642, 0.3438, 0.1139], ["O", 0.3058, 0.478, 0.6821], ["Ta", 0.1812, 0.5881, 0.2896], ["O", 0.3287, 0.9305, 0.3702], ["O", 0.8105, 0.0716, 0.0296], ["O", 0.5607, 0.7063, 0.1076], ["O", 0.2606, 0.0373, 0.9435], ["O", 0.6165, 0.0147, 0.4971], ["Ta", 0.1103, 0.36, 0.9482], ["O", 0.6471, 0.1957, 0.9244], ["O", 0.7936, 0.7557, 0.21], ["O", 0.4148, 0.2752, 0.5779], ["O", 0.011, 0.5513, 0.3122], ["O", 0.4767, 0.1029, 0.1625], ["Ta", 0.6345, 0.7802, 0.2318], ["O", 0.9107, 0.6665, 0.035], ["O", 0.4177, 0.1406, 0.7837], ["Ta", 0.0759, 0.6414, 0.9964], ["Hf", 0.6297, 0.5095, 0.4624], ["O", 0.9956, 0.2415, 0.0008], ["O", 0.2757, 0.3254, 0.912], ["O", 0.6539, 0.7174, 0.8469], ["O", 0.2098, 0.1084, 0.2174], ["O", 0.7807, 0.3586, 0.9723], ["O", 0.084, 0.0602, 0.7585], ["O", 0.642, 0.9322, 0.1778], ["O", 0.2218, 0.7033, 0.3913], ["O", 0.5595, 0.8194, 0.3761], ["Ta", 0.523, 0.6595, 0.9415], ["O", 0.0194, 0.3078, 0.555], ["Hf", 0.7908, 0.3227, 0.2877], ["Hf", 0.6376, 0.0704, 0.0759], ["O", 0.8297, 0.4583, 0.4124], ["Ta", 0.3241, 0.1585, 0.5122], ["O", 0.6619, 0.7642, 0.601], ["Ta", 0.7615, 0.0961, 0.5348], ["O", 0.5769, 0.9866, 0.9319], ["O", 0.9152, 0.7281, 0.418], ["O", 0.4741, 0.5583, 0.516], ["Ta", 0.8251, 0.529, 0.9965], ["O", 0.8835, 0.731, 0.6768], ["O", 0.9737, 0.3034, 0.3061], ["Ta", 0.0273, 0.1969, 0.6885], ["O", 0.2208, 0.2082, 0.6712], ["O", 0.4427, 0.5174, 0.9723], ["O", 0.988, 0.473, 0.9841], ["O", 0.6825, 0.2194, 0.1888], ["O", 0.8885, 0.1933, 0.7925], ["O", 0.2752, 0.8753, 0.7929], ["O", 0.0227, 0.5434, 0.5603], ["Hf", 0.2557, 0.0453, 0.767], ["O", 0.4077, 0.7721, 0.9541], ["O", 0.1351, 0.799, 0.9818], ["Ta", 0.9636, 0.8697, 0.47], ["O", 0.3149, 0.5441, 0.2068], ["O", 0.3287, 0.9033, 0.1263], ["O", 0.5149, 0.3633, 0.8007], ["O", 0.07, 0.6406, 0.8294], ["O", 0.4217, 0.144, 0.3742], ["O", 0.0914, 0.9142, 0.3887], ["O", 0.226, 0.6928, 0.6198]]}, "structure_after_r2scan": {"lattice_angstrom": [[11.269, -0.267, 0.169], [-0.267, 11.822, -0.039], [0.169, -0.039, 11.216]], "sites_fractional": [["Hf", 0.2383, 0.842, 0.5041], ["O", 0.4958, 0.3353, 0.0873], ["O", 0.0837, 0.8324, 0.6125], ["O", 0.1521, 0.669, 0.1634], ["Hf", 0.3334, 0.4151, 0.0874], ["Ta", 0.5573, 0.8671, 0.5418], ["Ta", 0.5595, 0.0787, 0.7905], ["Ta", 0.8316, 0.2112, 0.9388], ["O", 0.6597, 0.5406, 0.9738], ["O", 0.6804, 0.6183, 0.326], ["O", 0.8424, 0.5951, 0.8317], ["Ta", 0.9989, 0.4348, 0.4515], ["O", 0.6883, 0.1264, 0.6791], ["O", 0.8075, 0.4693, 0.1659], ["O", 0.4065, 0.7892, 0.5616], ["Ta", 0.3346, 0.0246, 0.236], ["Ta", 0.3784, 0.6126, 0.6313], ["O", 0.4646, 0.636, 0.7644], ["Hf", 0.5896, 0.3771, 0.9403], ["O", 0.6125, 0.3706, 0.3484], ["O", 0.1876, 0.1973, 0.4419], ["O", 0.7041, 0.5519, 0.6188], ["O", 0.3376, 0.3157, 0.2482], ["O", 0.7647, 0.2073, 0.4197], ["O", 0.2908, 0.0067, 0.5886], ["Hf", 0.5035, 0.2598, 0.2527], ["O", 0.9264, 0.1169, 0.5799], ["O", 0.1639, 0.4301, 0.3801], ["Ta", 0.7457, 0.6734, 0.7167], ["Hf", 0.0556, 0.6727, 0.6813], ["Hf", 0.3547, 0.3238, 0.7398], ["O", 0.8318, 0.9477, 0.4781], ["O", 0.0746, 0.3242, 0.7955], ["O", 0.199, 0.5139, 0.9996], ["Hf", 0.1558, 0.2672, 0.2821], ["Hf", 0.8584, 0.6215, 0.2671], ["O", 0.5242, 0.956, 0.6931], ["Ta", 0.2711, 0.8718, 0.965], ["O", 0.1625, 0.3343, 0.1165], ["O", 0.3105, 0.4705, 0.6745], ["Ta", 0.1939, 0.5859, 0.296], ["O", 0.3235, 0.9345, 0.371], ["O", 0.8034, 0.0742, 0.0156], ["O", 0.5612, 0.7047, 0.1034], ["O", 0.2477, 0.0296, 0.9512], ["O", 0.616, 0.0117, 0.4853], ["Ta", 0.107, 0.363, 0.9529], ["O", 0.642, 0.2009, 0.9209], ["O", 0.7988, 0.77, 0.2072], ["O", 0.4186, 0.2675, 0.5746], ["O", 0.0168, 0.5539, 0.3085], ["O", 0.4712, 0.1091, 0.1553], ["Ta", 0.6379, 0.7819, 0.2284], ["O", 0.923, 0.6441, 0.0768], ["O", 0.41, 0.1428, 0.7868], ["Ta", 0.0877, 0.6354, 0.0103], ["Hf", 0.6392, 0.5114, 0.4528], ["O", 0.9754, 0.259, 0.0084], ["O", 0.2773, 0.3292, 0.9137], ["O", 0.652, 0.7242, 0.8503], ["O", 0.2019, 0.108, 0.2224], ["O", 0.7783, 0.3701, 0.9459], ["O", 0.0718, 0.0615, 0.7588], ["O", 0.6329, 0.9314, 0.1768], ["O", 0.2399, 0.6979, 0.3982], ["O", 0.5689, 0.8076, 0.3811], ["Ta", 0.5154, 0.6589, 0.9411], ["O", 0.015, 0.3201, 0.56], ["Hf", 0.7923, 0.3232, 0.284], ["Hf", 0.632, 0.066, 0.0758], ["O", 0.8264, 0.4567, 0.4114], ["Ta", 0.3211, 0.1525, 0.5134], ["O", 0.666, 0.7804, 0.6122], ["Ta", 0.7646, 0.0922, 0.5283], ["O", 0.5638, 0.9923, 0.9295], ["O", 0.9015, 0.7179, 0.4138], ["O", 0.4811, 0.562, 0.5062], ["Ta", 0.8262, 0.5261, 0.9902], ["O", 0.8892, 0.7491, 0.6575], ["O", 0.9732, 0.3076, 0.3075], ["Ta", 0.0317, 0.1973, 0.6836], ["O", 0.2203, 0.2035, 0.6727], ["O", 0.4455, 0.5111, 0.9699], ["O", 0.9911, 0.48, 0.9643], ["O", 0.6842, 0.2203, 0.1797], ["O", 0.8866, 0.1968, 0.7869], ["O", 0.2723, 0.8786, 0.7943], ["O", 0.0147, 0.5492, 0.566], ["Hf", 0.2438, 0.0425, 0.7745], ["O", 0.3904, 0.7557, 0.9555], ["O", 0.1254, 0.7998, 0.9959], ["Ta", 0.9518, 0.8449, 0.4948], ["O", 0.3269, 0.5352, 0.2125], ["O", 0.333, 0.9079, 0.1254], ["O", 0.5185, 0.3623, 0.7884], ["O", 0.0952, 0.6469, 0.8422], ["O", 0.4184, 0.1416, 0.3689], ["O", 0.0843, 0.8898, 0.4059], ["O", 0.2257, 0.6785, 0.6247]]}, "run_times": ["r²SCAN and HSE06 on the channel's crystal in our DFT code (8 atoms): 8 s on 16 vCPUs (Intel Xeon).", "melt, quench and vibrations of the glass with PET-MAD, 6 runs (99 atoms): 2,014 to 2,420 s each on 4 vCPUs (AMD EPYC).", "r²SCAN relaxation of the glass in our DFT code, 6 runs (99 atoms): 110 to 450 s each on 16 vCPUs (AMD EPYC, Intel Xeon).", "levels of the glass in our DFT code, once with HSE06 and twice with dielectric-dependent PBE0, 6 runs (99 atoms): 310 to 580 s each on 16 vCPUs (AMD EPYC, Intel Xeon).", "melt and quench of the insulator on the channel with PET-MAD, 10 runs (279 atoms): 1,137 to 3,322 s each on 16 vCPUs (AMD EPYC, Intel Xeon).", "r²SCAN relaxation of the stack in our DFT code, 10 runs (375 atoms): 276 to 710 s each on 16 vCPUs (AMD EPYC, Intel Xeon)."]}